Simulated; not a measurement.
{"formula": "NaScSn2F8", "space_group": "P-1", "property": "relaxed structure and formation energy", "method": {"name": "r²SCAN+rVV10", "program": "dft", "known_error": "On layered crystals in our tests, it missed measured formation enthalpies by 0.08 eV per atom and volumes by 1.9% on average; but in 131 F-rich crystals, r²SCAN+rVV10, mostly without a U, made every volume smaller than the measured one, by 6% on average. Its competing phases and elements may have used any of our builds. Put on one zero, their energies agreed within 0.13 meV per atom in nine of ten, but about one magnetic run in fifty ended in another state."}, "notes": ["The values with spin–orbit coupling rest on a further run, with no atom moved. All the others leave it out.", "The hull is built from a list of measured and predicted phases of these elements, in the same method. Most of those were relaxed by a learned potential and then loosely by DFT, which in a few left the potential's cell as it was.", "In our tests the cohesive energies of 22 transition metals missed by 0.4 eV per atom on average, and a compound carries its elements' errors in proportion.", "A label such as F1 counts that element's sites, in the structure's order.", "Our list of phases has no other structure of this formula, so none was compared.", "The gap of a halide in r²SCAN+rVV10 is typically 25 to 35% too narrow, by our tests."], "caution": "Some of these results are doubtful; see the notes after them.", "values": {"formation_energy_eV_per_atom": -3.124, "energy_above_hull_meV_per_atom": 50, "cohesive_energy_eV_per_atom": 4.74, "band_gap_eV": 4.41, "gap_is_direct": false, "least_direct_gap_eV": 4.61, "density_g_per_cm3": 3.96, "volume_Å3_per_atom": 15.99, "magnetic_order": "none", "formation_energy_with_spin_orbit_eV_per_atom": -3.119, "band_gap_with_spin_orbit_eV": 4.39, "least_direct_gap_with_spin_orbit_eV": 4.59, "dimensions_of_bonding": 3, "is_polar": false, "nearest_neighbours_Å": {"Sc–F": 1.99, "Sn–F": 2.07, "Na–F": 2.17}, "neighbours": {"Na": "4 F (2 at 2.17 and 2 at 2.19 Å) [NaF₄ square, angles 80 to 100°]", "Sc": "6 F (2 at 1.99, 2 at 2.01 and 2 at 2.06 Å) [ScF₆ octahedron]", "Sn": "5 F at 2.07 to 2.55 Å", "F1 and F3": "1 Sc at 2.01 to 2.06 Å and 1 Sn at 2.07 to 2.25 Å (Sc–F–Sn 147 to 157°)", "F2": "1 Sc at 1.99 Å, 1 Na at 2.17 Å and 1 Sn at 2.55 Å", "F4": "2 Sn at 2.14 and 2.32 Å and 1 Na at 2.19 Å"}, "shortest_distances_of_other_pairs_Å": {"Na–Sn": 3.27, "Sn–Sn": 3.67, "Na–Sc": 3.88, "Sc–Sn": 3.93}, "lowest_mixture_of_other_formulas": [{"formula": "NaScF4", "space_group": "P3_1", "share_of_atoms": 0.5, "formation_energy_eV_per_atom": -3.901}, {"formula": "SnF2", "space_group": "Pbcn", "share_of_atoms": 0.5, "formation_energy_eV_per_atom": -2.446, "structure_is_from": "our own calculations"}], "energy_above_that_mixture_meV_per_atom": 50}, "structure": {"cell": {"a": 5.396, "b": 5.428, "c": 7.763, "alpha": 68.37, "beta": 65.52, "gamma": 77.71}, "sites": [["Na", "1a", 0, 0, 0], ["Sc", "1b", 0, 0, 0.5], ["Sn", "2i", 0.4185, 0.4718, 0.8008], ["F", "2i", 0.3477, 0.2038, 0.358], ["F", "2i", 0.0729, -0.1342, 0.7517], ["F", "2i", 0.2337, 0.6826, 0.4292], ["F", "2i", 0.3033, 0.6691, 0.0451]], "relaxed_in": "r²SCAN+rVV10", "before_relaxation": {"source": "a calculated one from the Alexandria database", "space_group": "P-1", "cell": {"a": 5.094, "b": 5.357, "c": 7.473, "alpha": 87.82, "beta": 85.81, "gamma": 89.33}, "sites": [["Na", "1a", 0, 0, 0], ["Sc", "1b", 0, 0, 0.5], ["Sn", "2i", 0.4676, 0.496, 0.7517], ["F", "2i", 0.1908, 0.2286, 0.304], ["F", "2i", 0.2073, 0.1052, 0.7079], ["F", "2i", 0.2662, 0.7211, 0.4409], ["F", "2i", 0.3151, 0.6961, 0.0485]]}}, "notes_on_the_results": {"notes": ["DFT reaches this structure both by itself and after a learned potential has taken the relaxation's first steps. No distortion of lower symmetry was looked for, except any that an order of spins or orbitals brings, so the crystal may be unstable against one.", "The crystal's relaxation moved far from the starting structure.", "Through its 4 F, Na shares edges with 2 Sn, and corners with 2 Sc and 2 Sn. Through its 6 F, Sc shares corners with 2 Na and 6 Sn. Through its 5 F, Sn shares edges with 1 Na and 1 Sn, and corners with 1 Na and 3 Sc.", "The crystal's strongest bonds, judged by their lengths, formed layers before its relaxation, and now form a three-dimensional network. A bond that joins them, Na–Sn, has shortened from 3.91 to 3.27 Å.", "The formation energy is relative to bcc Na, hcp Sc (ferromagnetic in r²SCAN+rVV10, unlike the real metal; the moments lower that metal by about 40 meV per Sc atom), grey Sn and F₂ molecules.", "The SnF₂ in the mixture lies 5 meV per atom below a measured form, which is in space group C2/c (COD 1523455).", "No moments survive from a start with parallel spins.", "The band gap is indirect, from the zone-boundary point k = (0.5, 0.5, 0) to the zone-boundary point k = (0, 0.5, 0). The least direct gap lies at the zone-boundary point k = (0, 0.5, 0). Here k is in the reciprocal axes of the conventional cell."]}, "run_times": {"relaxation_and_ground_state": ["The learned potential PET-MAD, first guess at the structure, which DFT may not use (12 atoms): 15 s on 4 vCPUs (AMD EPYC).", "r²SCAN+rVV10 single point, 3 runs (12 atoms): from 6 s (48 k-points, spin-polarised) to 11 s (54 k-points, spin-polarised) on 16 vCPUs (Intel Xeon), summing to 25 s.", "r²SCAN+rVV10 single point (12 atoms, 45 k-points): 12 s on 4 vCPUs (Intel Xeon).", "r²SCAN+rVV10 relaxation, 3 runs (12 atoms): from 6 s (45 k-points, 2 steps) to 20 s (36 k-points, 16 steps) on 16 vCPUs (Intel Xeon), summing to 45 s.", "r²SCAN+rVV10 single point with band energies, 2 runs (12 atoms, 60 k-points): 9 s (bands at 186 k-points) and 10 s (bands at 30 k-points) on 16 vCPUs (Intel Xeon).", "r²SCAN+rVV10+SOC single point with band energies (12 atoms, 45 k-points, bands at 13 k-points): 9 s on 16 vCPUs (Intel Xeon).", "Together these used 28 vCPU-minutes."]}}